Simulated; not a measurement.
{"formula": "YPt3", "space_group": "Pm-3m", "property": "relaxed structure and ground state", "method": {"name": "RPBE", "program": "dft", "in_general": "The crystal is relaxed with density functional theory in a plane-wave PAW code, using RPBE, a GGA functional, with spin. DFT starts from a learned potential's guess (PET-MAD or PET-OMat) where that lies near the starting structure, and from the starting structure too where the guess goes far. A few collinear magnetic orders are tried wherever a moment survives, and the relaxation keeps the starting symmetry unless such an order lowers it. All this is at 0 K, for perfectly ordered crystals, without zero-point energy, spin–orbit coupling, a Hubbard U or long-range dispersion forces."}, "structure": {"cell": {"a": 4.153}, "sites": [["Y", "1a", 0, 0, 0], ["Pt", "3c", 0, 0.5, 0.5]], "relaxed_in": "RPBE", "starting_structure": "a measured one from the Crystallography Open Database", "before_relaxation": {"space_group": "Pm-3m", "cell": {"a": 4.069}, "sites": [["Y", "1a", 0, 0, 0], ["Pt", "3c", 0, 0.5, 0.5]]}}, "values": {"volume_Å3_per_atom": 17.9, "density_g_per_cm3": 15.63, "formation_energy_eV_per_atom": -0.973, "band_gap_eV": 0.0, "magnetic_order": "none"}, "measured": ["Measured at an unlisted temperature: a = 4.069 Å (Erdmann and Keller, Journal of Solid State Chemistry 7, 40, 1973; COD 1537937). The relaxed volume is 6.3% larger."], "notes_on_the_results": {"notes": ["Relaxed YPt₃: space group Pm-3m, 4 atoms in the primitive cell, 17.90 Å³ per atom, 15.63 g/cm³", "Neighbours: Y has 12 Pt at 2.94 Å [cuboctahedron]. Pt has 4 Y at 2.94 Å and 8 Pt at 2.94 Å [cuboctahedron].", "Formation energy: −0.973 eV per atom, from hcp Y (space group P6_3/mmc) and fcc Pt (space group Fm-3m).", "Magnetism: no moments. No lower state came from starting with parallel spins.", "Band gap (RPBE): none, so it is a metal. The density of states at the Fermi level, averaged over about 0.1 eV, is 0.82 per eV per atom."]}, "run_times": {"this_calculation": ["RPBE single point, 4 runs (4 atoms): from 3 s (128 k-points, spin-polarised) to 7 s (500 k-points, spin-polarised, light settings) on 4 vCPUs (AMD EPYC), summing to 20 s.", "RPBE relaxation, 2 runs (4 atoms, 5 steps): 6 s (9×9×9 k-mesh) and 16 s (3,456 k-points) on 4 vCPUs (AMD EPYC).", "RPBE single point with band energies (4 atoms, 686 k-points, bands at 118 k-points): 9 s on 4 vCPUs (AMD EPYC).", "Together these used 3.4 vCPU-minutes."]}}